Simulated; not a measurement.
{"formula": "C13H11N3OS", "space_group": "P-1", "property": "electric field gradients and quadrupole couplings", "method": {"name": "r²SCAN+rVV10", "program": "dft", "known_error": "In our tests on 74 crystals, 83 quadrupole couplings of various elements lay typically 10% from the measured ones, and within 25% four times in five, though small ones can be far off."}, "notes": ["The gradients are for atoms at rest. Vzz is the tensor's principal value of largest size. A coupling is the size of eQVzz/h, for the isotope's tabulated quadrupole moment Q (Stone, IAEA, INDC(NDS)-0833, 2021). A site's number counts its element's sites in the structure's order.", "Our tests had no ²H, and no ¹⁴N in a molecule. Where water or a CH₃, NH₃ or NH₄ group turns, a measured coupling is an average, and can be far smaller.", "The remaining notes are on the crystal's structure and ground state.", "In a crystal of molecules, the gap in r²SCAN+rVV10 was typically 35 to 45% narrower than by G₀W₀ in our tests."], "caution": "Some of these results are doubtful; see the notes after them.", "values": {"sites": {"C1": {"Vzz_1e21_V_per_m2": 2.17, "asymmetry": 0.33}, "C2": {"Vzz_1e21_V_per_m2": -1.88, "asymmetry": 0.32}, "C3": {"Vzz_1e21_V_per_m2": 3.32, "asymmetry": 0.37}, "C4": {"Vzz_1e21_V_per_m2": -1.77, "asymmetry": 0.29}, "C5": {"Vzz_1e21_V_per_m2": 1.65, "asymmetry": 0.4}, "C6": {"Vzz_1e21_V_per_m2": -3.76, "asymmetry": 0.58}, "C7": {"Vzz_1e21_V_per_m2": -2.96, "asymmetry": 0.83}, "C8": {"Vzz_1e21_V_per_m2": 0.69, "asymmetry": 0.56}, "C9": {"Vzz_1e21_V_per_m2": 2.98, "asymmetry": 0.18}, "C10": {"Vzz_1e21_V_per_m2": 3.2, "asymmetry": 0.22}, "C11": {"Vzz_1e21_V_per_m2": 3.18, "asymmetry": 0.29}, "C12": {"Vzz_1e21_V_per_m2": 2.81, "asymmetry": 0.02}, "C13": {"Vzz_1e21_V_per_m2": 2.98, "asymmetry": 0.07}, "H1": {"Vzz_1e21_V_per_m2": 3.04, "asymmetry": 0.06, "isotope": "2H", "quadrupole_coupling_size_MHz": 0.21, "highest_NQR_line_MHz": 0.16}, "H2": {"Vzz_1e21_V_per_m2": 2.73, "asymmetry": 0.21, "isotope": "2H", "quadrupole_coupling_size_MHz": 0.189, "highest_NQR_line_MHz": 0.152}, "H3": {"Vzz_1e21_V_per_m2": 3.0, "asymmetry": 0.06, "isotope": "2H", "quadrupole_coupling_size_MHz": 0.208, "highest_NQR_line_MHz": 0.159}, "H4": {"Vzz_1e21_V_per_m2": 2.82, "asymmetry": 0.03, "isotope": "2H", "quadrupole_coupling_size_MHz": 0.195, "highest_NQR_line_MHz": 0.147}, "H5": {"Vzz_1e21_V_per_m2": 2.86, "asymmetry": 0.06, "isotope": "2H", "quadrupole_coupling_size_MHz": 0.198, "highest_NQR_line_MHz": 0.151}, "H6": {"Vzz_1e21_V_per_m2": 2.73, "asymmetry": 0.04, "isotope": "2H", "quadrupole_coupling_size_MHz": 0.189, "highest_NQR_line_MHz": 0.143}, "H7": {"Vzz_1e21_V_per_m2": 2.74, "asymmetry": 0.03, "isotope": "2H", "quadrupole_coupling_size_MHz": 0.19, "highest_NQR_line_MHz": 0.144}, "H8": {"Vzz_1e21_V_per_m2": 2.77, "asymmetry": 0.08, "isotope": "2H", "quadrupole_coupling_size_MHz": 0.191, "highest_NQR_line_MHz": 0.147}, "H9": {"Vzz_1e21_V_per_m2": 2.89, "asymmetry": 0.1, "isotope": "2H", "quadrupole_coupling_size_MHz": 0.2, "highest_NQR_line_MHz": 0.155}, "H10": {"Vzz_1e21_V_per_m2": 2.75, "asymmetry": 0.06, "isotope": "2H", "quadrupole_coupling_size_MHz": 0.19, "highest_NQR_line_MHz": 0.146}, "H11": {"Vzz_1e21_V_per_m2": 2.8, "asymmetry": 0.07, "isotope": "2H", "quadrupole_coupling_size_MHz": 0.193, "highest_NQR_line_MHz": 0.148}, "O": {"Vzz_1e21_V_per_m2": 13.9, "asymmetry": 0.08, "isotope": "17O", "quadrupole_coupling_size_MHz": 8.59, "highest_NQR_line_MHz": 2.57}, "N1": {"Vzz_1e21_V_per_m2": -6.87, "asymmetry": 0.85, "Vzz_axis": "at 88° to the line to its nearest atom, an H", "isotope": "14N", "quadrupole_coupling_size_MHz": 3.39, "highest_NQR_line_MHz": 3.27}, "N2": {"Vzz_1e21_V_per_m2": -7.23, "asymmetry": 0.1, "Vzz_axis": "at 89° to its shortest bond (to C)", "isotope": "14N", "quadrupole_coupling_size_MHz": 3.57, "highest_NQR_line_MHz": 2.77}, "N3": {"Vzz_1e21_V_per_m2": -8.09, "asymmetry": 0.99, "isotope": "14N", "quadrupole_coupling_size_MHz": 4.0, "highest_NQR_line_MHz": 3.99}, "S": {"Vzz_1e21_V_per_m2": 22.0, "asymmetry": 0.43, "isotope": "33S", "quadrupole_coupling_size_MHz": 36.9, "highest_NQR_line_MHz": 19.0}}}, "structure": {"cell": {"a": 8.519, "b": 8.656, "c": 9.075, "alpha": 91.08, "beta": 89.35, "gamma": 117}, "sites": [["C", "2i", 0.0029, 0.3143, 0.268], ["C", "2i", 0.0384, 0.4292, 0.8345], ["C", "2i", 0.0839, 0.6036, 0.7939], ["C", "2i", 0.1087, 0.857, 0.1361], ["C", "2i", 0.1197, 0.8643, 0.7275], ["C", "2i", 0.2723, 0.8792, 0.7864], ["C", "2i", 0.2731, 0.7192, 0.2593], ["C", "2i", 0.2769, 0.2853, 0.5394], ["C", "2i", 0.3163, 0.7801, 0.4031], ["C", "2i", 0.3749, 0.6597, 0.1787], ["C", "2i", 0.433, 0.2811, 0.6104], ["C", "2i", 0.464, 0.7807, 0.4674], ["C", "2i", 0.4801, 0.3421, 0.7548], ["H", "2i", 0.0961, 0.968, 0.6868], ["H", "2i", 0.1121, 0.1505, 0.9798], ["H", "2i", 0.1384, 0.3731, 0.3022], ["H", "2i", 0.1636, 0.2398, 0.6141], ["H", "2i", 0.2361, 0.827, 0.4641], ["H", "2i", 0.2395, 0.2062, 0.4386], ["H", "2i", 0.3071, 0.4182, 0.511], ["H", "2i", 0.3389, 0.6124, 0.0667], ["H", "2i", 0.4001, 0.9859, 0.8074], ["H", "2i", 0.4021, 0.3915, 0.8163], ["H", "2i", 0.4996, 0.8294, 0.5794], ["O", "2i", 0.2529, 0.7218, 0.8276], ["N", "2i", 0.0558, 0.2119, 0.9188], ["N", "2i", 0.1199, 0.715, 0.1927], ["N", "2i", 0.1467, 0.3862, 0.9037], ["S", "2i", 0.2641, 0.0633, 0.1355]], "relaxed_in": "r²SCAN+rVV10", "starting_structure": "a measured one from the Crystallography Open Database"}, "ground_state": {"method": "r²SCAN+rVV10", "program": "dft", "energy_above_hull_meV_per_atom": 256, "magnetic_order": "none"}, "notes_on_the_results": {"notes": ["By Löwdin's projections, N1's p orbital along the axis of Vzz holds 1.52 electrons, and the two across it 1.18 each on average; N2's p orbital along the axis of Vzz holds 1.52 electrons, and the two across it 1.19 each on average; N3's p orbital along the axis of Vzz holds 1.52 electrons, and the two across it 1.13 each on average. These counts move charge from anions to cations, so they compare only between sites with like neighbours, and to about 0.03 electron. In our tests such counts followed large changes of a gradient, but not always those of about 10%.", "Where the asymmetry is near 1, Vzz's sign and axis say little.", "The remaining notes are on the crystal's structure and ground state.", "Its volume ends 7% smaller than in the measured structure from which it began. The calculation leaves out thermal and zero-point expansion."]}, "run_times": {"this_property": ["r²SCAN+rVV10 single point with electric field gradients (58 atoms, 80 k-points): 43 s on 16 vCPUs (Intel Xeon).", "r²SCAN+rVV10 single point (58 atoms, 80 k-points): 62 s on 16 vCPUs (Intel Xeon).", "Together these used 28 vCPU-minutes."]}}